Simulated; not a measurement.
{"formula": "RuCu5Zn6", "space_group": "Immm", "property": "orbital make-up of the electronic states", "method": {"name": "r²SCAN, with Löwdin's projections of the states", "program": "our DFT code", "known_error": "In our tests on 61 crystals, our DFT code and VASP agreed within 0.05 eV on a centre and 1 point on a share nine times in ten, but another choice of orbitals often changes a share by 10 to 60% of itself, and typically moves a centre by 0.1 eV, or by 0.3 for an early metal's d and 0.7 for a metal's p."}, "notes": ["Our DFT code projects the states on free atoms' orbitals, made orthogonal by Löwdin's method, and our own script averages over energy, so counts and shares are approximate.", "A shell's centre is the mean energy of the middle 80% of its filled states, over all its element's atoms, and its marks are the means around their 10% and 90% points. Its count includes its share of the bonds, so a formally empty shell has one too.", "In our tests against measurement (in arXiv:1505.05245 and arXiv:2007.11150), r²SCAN put the d states of Zn and Cd 1.6 to 3.2 eV too high.", "Energies are from the Fermi level, and states are counted down to −12 eV, or −17 for Zn 3d. A shell may have gaps between its marks, so its centre is a mean and needn't be a level. Weight in a distant band can pull a mark far out, and the centre too.", "Densities of states are of both spins, and are converged to about 5%, except beside narrow peaks and in dips. Those at the Fermi level are averaged over about 0.1 eV, so beside a steep edge they take in its tail."], "caution": "Some of these results are doubtful; see the notes after them.", "structure": {"cell": {"a": 4.221, "b": 5.639, "c": 12.754}, "sites": [["Ru", "2a", 0, 0, 0], ["Cu", "2d", 0.5, 0, 0.5], ["Cu", "4i", 0, 0, 0.3328], ["Cu", "4j", 0.5, 0, 0.164], ["Zn", "4h", 0, 0.245, 0.5], ["Zn", "8l", 0, 0.2507, 0.1686]], "relaxed_in": "r²SCAN", "starting_structure": "a calculated one from the Alexandria database"}, "values": {"filled_shells": {"Ru 4d": {"electrons_per_atom": 8.1, "centre_eV": -2.05, "lower_mark_eV": -5.2, "upper_mark_eV": -0.6}, "Cu 3d": {"electrons_per_atom": 9.8, "centre_eV": -3.4, "lower_mark_eV": -4.6, "upper_mark_eV": -2.5}, "Zn 3d": {"electrons_per_atom": 10.0, "centre_eV": -7.62, "lower_mark_eV": -8.0, "upper_mark_eV": -6.9}}, "states_at_the_fermi_level_per_eV_per_atom": 0.32, "mean_states_per_eV_per_atom_in_ranges_from_the_fermi_level": {"−1.5 to 0 eV": 0.46, "−0.3 to 0 eV": 0.32, "0 to 0.3 eV": 0.32, "0 to 1.5 eV": 0.27}, "shares_at_the_fermi_level_percent": {"Ru 4d": 25, "Cu 3d": 11, "Zn 3d": 2, "the rest": 62}, "states_at_the_fermi_level_per_eV_per_atom_of_its_element": {"Ru 4d": 0.97, "Cu 3d": 0.083, "Zn 3d": 0.012}}, "ground_state": {"method": "r²SCAN", "program": "our DFT code", "energy_above_hull_meV_per_atom": 33, "magnetic_order": "none"}, "notes_on_the_results": {"notes": ["Within 1.5 eV of the Fermi level the density of states, per eV and atom and averaged over about 0.1 eV, is highest (0.88) at −1.40 eV. It stays above half of that from −1.63 to −0.98 eV, which reaches beyond those 1.5 eV. Within 1.5 eV of the Fermi level it is lowest (0.22) at the upper end of that range.", "The rest of the states lies in shells that aren't named, such as most elements' outer s, or in no orbital, as between the atoms. At the Fermi level it is so large that the named shells are a poor description. Most metals' empty p shells aren't projected on, so their neighbours' counts and shares take in part of that weight."]}, "run_times": {"this_property": ["Our DFT code, r²SCAN single point with density of states (12 atoms, 9×9×9 k-mesh, 16×16×16 k-mesh for the density of states): 49 s on 16 vCPUs (AMD EPYC)."]}}